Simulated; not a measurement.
{"material": "amorphous SiO₂/largely crystalline HfO₂ with an oxide layer of 50% Tl and 50% Y", "family": "dipole layers between amorphous silica and largely crystalline hafnia", "design": {"dopant": "Y", "codopant": "Tl", "share": 50}, "added_cations_1e14_per_cm2": {"Tl": 3.63, "Y": 3.63}, "method": "Learned potentials made this structure. NEP89 quenched the two films, and PET-MAD relaxed them, and then, with every mass set to 25 u, melted the middle of the stack at 5000 K, held it at 3200 K for 4.5 ps, cooled it to 1400 K in 9 ps and then to 100 K, and relaxed it. r²SCAN at 500 eV (PAW, Γ point, dipole correction) then relaxed it for up to 12 steps, towards 0.12 eV/Å. Atoms tagged 0 stayed where the potentials put them, and those tagged 2 moved as one body. The undoped stacks' and crystalline oxides' values were calculated beforehand in the DFT code, with the same PAW files. A threshold shift is the vacuum step of a blank, which is the same stack with a layer of HfO₂, less this stack's.", "check_against_measurements": "This method missed its check: for six elements, differences between mean shifts were 0.32 V off, where 0.25 was allowed and predicting no change gives 0.44. That supports a large change's direction, and not its size. The other quantities are unchecked. No measured shift was compared for Tl. Measured with Y alone, in other stacks: −0.14 V for 0.1 nm of its oxide, and −0.22 V for 0.7 nm (Zheng et al., IEEE Transactions on Electron Devices, 2022).", "limits": "There is no silicon channel, gate metal or fixed charge, and the layer was put at the interface by hand. The potentials have no explicit long-range electrostatics. PET-MAD's energies favour large dipoles more than r²SCAN's do, so it probably exaggerates differences between layers. The slab's free faces can set its gap. The melt's height is fixed by an assumed volume for each oxide, which the added thickness mostly repeats.", "note": "This is one small glass. Its step scatters from glass to glass by 0.6 to 1.2 V, depending on the layer, so only the mean of many is a prediction. A state's shares are as the DFT code divides it among the atoms, and another division would give other shares.", "zero_of_the_shifts": "The blank only adds HfO₂ to HfO₂, which should shift nothing, yet its vacuum step lies 0.26 ± 0.05 V from that of the stack with no layer, for an unknown cause. So the zero of these shifts is unsure by about that much, and those from the blank were mostly more negative than the measured ones.", "threshold_shift_of_all_cells_V": {"mean": -0.823, "standard_error": 0.08, "cells": 124, "mean_from_the_stack_with_no_layer": -0.56}, "r2SCAN": {"vacuum_step_hafnia_less_silica_eV": -1.03, "slab_gap_eV": 3.444, "highest_filled_state_shares": {"Si": 0.01, "O": 0.56, "Hf": 0.03, "Tl": 0.39, "Y": 0.02}, "lowest_empty_state_shares": {"Si": 0.02, "O": 0.4, "Hf": 0.13, "Tl": 0.42, "Y": 0.02}, "threshold_shift_V": -0.887, "largest_force_left_eV_per_angstrom": 0.12, "dopants": {"Tl": {"effective_coordination_number": 3.72, "oxygen_bond_angstrom": 2.642, "share_of_its_oxygens_on_Si": 0.73, "share_of_its_oxygens_on_Hf": 0.33}, "Y": {"effective_coordination_number": 4.87, "oxygen_bond_angstrom": 2.227, "share_of_its_oxygens_on_Si": 0.5, "share_of_its_oxygens_on_Hf": 0.43}}, "Si_O_Si_bridges": 43, "oxygens_on_one_Si": 10, "O_O_bonds": 0}, "structure_from_the_learned_potentials": {"cell_angstrom": [10.5, 10.5, 29.0], "elements": "Si Si O O Si O Si O O O O O Si O O O Si O O O O Si O O Si O O O O O Si O O O O O O Si O O Si O O O Si O O O O O O Si O Si O O O Si O Si Si O Si Si Si Si Si O Si O Si O O O O Hf O Hf O O Hf O O Hf Hf Hf O Hf Hf O Hf O O O O O O O O Hf Hf O O O Hf Hf O Hf O O O O O Hf O O Hf Hf O O O Hf O O O O O Hf O O O Hf Hf O O O O Hf Hf Hf O O O O O O O O O O Tl Tl Tl Tl Y Y Y O Y O", "tags": "1110110010101001010011110011100110001110111001110010000001111010000001102221222211111211211112222121222122122211211222111121112111222122112121211111111111111111", "positions_angstrom": [[2.877, 8.887, 16.235], [0.17, 5.769, 10.65], [8.92, 0.297, 11.565], [8.092, 8.083, 7.832], [0.266, 3.048, 9.098], [1.667, 8.782, 15.141], [3.524, 4.917, 7.858], [3.116, 3.634, 6.913], [1.853, 9.142, 10.526], [4.098, 6.416, 5.366], [4.471, 3.196, 11.455], [0.769, 2.7, 5.936], [1.697, 7.976, 11.695], [2.774, 8.664, 6.336], [2.64, 6.227, 7.499], [7.753, 1.733, 9.71], [5.498, 5.743, 5.998], [0.484, 4.591, 9.58], [1.29, 6.825, 5.41], [4.812, 10.078, 5.93], [4.386, 8.597, 10.433], [4.567, 4.629, 10.599], [9.754, 7.062, 10.162], [3.44, 0.675, 10.776], [6.309, 0.128, 6.124], [5.06, 5.32, 7.504], [5.577, 8.117, 12.785], [4.384, 5.966, 11.534], [3.431, 4.58, 9.439], [6.863, 2.955, 7.567], [2.055, 2.389, 6.893], [5.188, 1.929, 9.353], [1.559, 6.504, 11.032], [10.346, 6.828, 7.751], [1.585, 2.335, 8.451], [8.13, 5.674, 8.845], [3.066, 7.943, 12.542], [8.785, 1.765, 10.95], [5.86, 0.78, 11.732], [6.619, 6.899, 5.942], [8.671, 4.481, 12.541], [10.266, 2.172, 10.352], [6.948, 7.49, 10.425], [3.594, 10.123, 8.365], [2.75, 7.057, 6.105], [7.671, 5.357, 11.65], [5.987, 4.832, 9.907], [1.488, 6.257, 14.635], [6.418, 1.572, 5.365], [9.166, 7.465, 5.51], [8.507, 2.902, 12.098], [3.431, 10.082, 6.758], [10.021, 4.987, 6.0], [7.791, 7.989, 6.225], [2.642, 0.963, 6.395], [6.151, 4.342, 5.391], [6.517, 0.387, 7.709], [4.465, 7.595, 11.77], [0.55, 8.183, 12.852], [3.314, 9.758, 9.959], [4.792, 1.624, 10.904], [9.66, 3.036, 7.92], [7.165, 5.918, 10.203], [9.029, 7.041, 8.671], [10.364, 6.546, 6.14], [6.956, 3.012, 5.934], [6.589, 1.735, 8.594], [8.534, 3.008, 5.538], [9.867, 3.431, 6.345], [10.14, 5.048, 12.014], [0.717, 7.658, 14.458], [7.341, 9.453, 5.671], [6.016, 7.271, 23.629], [8.408, 9.02, 21.622], [3.208, 0.27, 23.577], [5.55, 7.048, 17.721], [5.687, 2.021, 21.818], [9.825, 0.267, 22.107], [6.015, 0.271, 23.629], [3.158, 9.021, 21.62], [0.465, 3.804, 18.147], [1.193, 4.04, 16.291], [4.373, 3.752, 19.964], [2.964, 1.946, 19.454], [2.593, 5.48, 16.199], [7.159, 9.02, 23.207], [1.705, 5.752, 18.152], [8.284, 2.031, 19.48], [4.574, 7.27, 22.103], [4.305, 5.308, 17.86], [3.301, 9.196, 19.454], [4.418, 2.047, 17.945], [9.738, 7.63, 15.137], [5.687, 5.52, 21.817], [3.158, 2.021, 21.62], [0.766, 0.267, 23.633], [3.158, 5.524, 21.62], [7.605, 9.511, 13.868], [8.456, 3.771, 23.581], [8.328, 5.524, 19.403], [1.911, 5.517, 23.207], [6.015, 3.771, 23.631], [0.436, 9.019, 21.819], [4.938, 9.004, 18.166], [7.16, 5.52, 23.208], [1.911, 2.018, 23.207], [7.057, 7.381, 19.087], [7.16, 2.019, 23.208], [0.766, 3.768, 23.635], [3.206, 3.77, 23.576], [9.472, 7.219, 20.011], [6.645, 7.371, 16.077], [8.408, 2.021, 21.623], [5.715, 3.708, 18.374], [9.405, 9.26, 17.846], [3.208, 7.271, 23.579], [9.823, 7.268, 22.108], [4.574, 3.771, 22.103], [4.411, 0.328, 19.928], [9.444, 5.222, 17.728], [9.602, 3.86, 19.96], [3.047, 5.37, 19.526], [0.436, 5.518, 21.821], [6.949, 2.192, 17.873], [9.705, 2.087, 18.102], [1.846, 3.69, 19.691], [0.435, 2.018, 21.822], [5.772, 0.42, 17.949], [7.088, 3.833, 19.812], [1.871, 0.187, 19.679], [0.767, 7.268, 23.632], [1.912, 9.017, 23.206], [9.823, 3.768, 22.108], [2.171, 9.239, 17.681], [8.457, 7.27, 23.582], [8.457, 0.269, 23.58], [7.145, 0.138, 19.381], [8.397, 8.936, 19.509], [4.575, 0.272, 22.104], [0.364, 0.322, 18.125], [5.686, 9.021, 21.817], [9.617, 0.269, 19.967], [8.408, 5.522, 21.622], [3.963, 7.233, 19.854], [6.851, 5.274, 17.641], [3.672, 7.429, 16.342], [0.076, 0.406, 16.115], [1.682, 1.946, 17.876], [3.804, 4.426, 15.123], [3.939, 9.99, 15.731], [5.577, 2.993, 14.438], [2.185, 1.758, 15.499], [0.646, 0.509, 12.699], [2.15, 4.204, 13.174], [5.742, 8.978, 14.861], [8.415, 5.926, 15.906], [8.852, 9.716, 15.719], [8.446, 4.707, 14.111], [7.154, 9.408, 11.77], [6.78, 10.286, 16.389]]}, "structure_after_r2SCAN": {"cell_angstrom": [10.5, 10.5, 29.0], "elements": "Si Si O O Si O Si O O O O O Si O O O Si O O O O Si O O Si O O O O O Si O O O O O O Si O O Si O O O Si O O O O O O Si O Si O O O Si O Si Si O Si Si Si Si Si O Si O Si O O O O Hf O Hf O O Hf O O Hf Hf Hf O Hf Hf O Hf O O O O O O O O Hf Hf O O O Hf Hf O Hf O O O O O Hf O O Hf Hf O O O Hf O O O O O Hf O O O Hf Hf O O O O Hf Hf Hf O O O O O O O O O O Tl Tl Tl Tl Y Y Y O Y O", "tags": "1110110010101001010011110011100110001110111001110010000001111010000001102221222211111211211112222121222122122211211222111121112111222122112121211111111111111111", "positions_angstrom": [[2.948, 8.892, 15.992], [0.176, 5.77, 10.604], [8.958, 0.273, 11.498], [8.092, 8.083, 7.832], [0.269, 3.052, 9.086], [1.707, 8.766, 14.951], [3.524, 4.917, 7.858], [3.116, 3.634, 6.913], [1.863, 9.121, 10.433], [4.098, 6.416, 5.366], [4.481, 3.161, 11.443], [0.769, 2.7, 5.936], [1.727, 7.946, 11.591], [2.774, 8.664, 6.336], [2.64, 6.227, 7.499], [7.761, 1.72, 9.688], [5.498, 5.743, 5.998], [0.482, 4.601, 9.527], [1.29, 6.825, 5.41], [4.812, 10.078, 5.93], [4.401, 8.57, 10.354], [4.58, 4.589, 10.578], [9.756, 7.076, 10.152], [3.447, 0.644, 10.774], [6.309, 0.128, 6.124], [5.06, 5.32, 7.504], [5.609, 8.101, 12.692], [4.406, 5.938, 11.488], [3.435, 4.552, 9.428], [6.863, 2.955, 7.567], [2.055, 2.389, 6.893], [5.18, 1.916, 9.337], [1.588, 6.476, 10.936], [10.346, 6.828, 7.751], [1.585, 2.335, 8.451], [8.13, 5.674, 8.845], [3.089, 7.935, 12.442], [8.798, 1.747, 10.922], [5.887, 0.75, 11.683], [6.619, 6.899, 5.942], [8.672, 4.464, 12.474], [10.281, 2.178, 10.34], [6.894, 7.45, 10.351], [3.594, 10.123, 8.365], [2.75, 7.057, 6.105], [7.654, 5.354, 11.623], [6.0, 4.757, 9.879], [1.527, 6.247, 14.45], [6.418, 1.572, 5.365], [9.166, 7.465, 5.51], [8.493, 2.891, 12.047], [3.431, 10.082, 6.758], [10.021, 4.987, 6.0], [7.791, 7.989, 6.225], [2.642, 0.963, 6.395], [6.151, 4.342, 5.391], [6.517, 0.387, 7.709], [4.497, 7.57, 11.691], [0.555, 8.162, 12.704], [3.332, 9.738, 9.932], [4.801, 1.595, 10.888], [9.66, 3.036, 7.92], [7.141, 5.883, 10.17], [9.029, 7.041, 8.671], [10.364, 6.546, 6.14], [6.956, 3.012, 5.934], [6.589, 1.735, 8.594], [8.534, 3.008, 5.538], [9.867, 3.431, 6.345], [10.133, 5.041, 11.953], [0.753, 7.641, 14.292], [7.341, 9.453, 5.671], [6.186, 7.278, 23.355], [8.578, 9.027, 21.348], [3.379, 0.277, 23.302], [5.65, 7.066, 17.557], [5.857, 2.028, 21.544], [9.995, 0.274, 21.833], [6.186, 0.278, 23.355], [3.329, 9.029, 21.346], [0.616, 3.798, 17.871], [1.388, 4.014, 16.03], [4.523, 3.768, 19.701], [3.119, 1.954, 19.184], [2.742, 5.498, 15.945], [7.33, 9.027, 22.932], [1.832, 5.767, 17.896], [8.455, 2.041, 19.218], [4.744, 7.278, 21.828], [4.426, 5.289, 17.58], [3.45, 9.213, 19.192], [4.574, 2.073, 17.683], [9.785, 7.648, 14.973], [5.857, 5.527, 21.543], [3.328, 2.029, 21.346], [0.937, 0.274, 23.358], [3.328, 5.531, 21.346], [7.678, 9.444, 13.701], [8.627, 3.778, 23.307], [8.49, 5.532, 19.161], [2.082, 5.525, 22.933], [6.186, 3.779, 23.357], [0.607, 9.026, 21.545], [5.068, 9.045, 17.886], [7.331, 5.527, 22.933], [2.082, 2.025, 22.933], [7.2, 7.423, 18.868], [7.331, 2.026, 22.934], [0.936, 3.776, 23.361], [3.377, 3.777, 23.301], [9.643, 7.226, 19.733], [6.727, 7.402, 15.914], [8.578, 2.029, 21.349], [5.877, 3.723, 18.144], [9.532, 9.284, 17.572], [3.378, 7.278, 23.304], [9.994, 7.275, 21.833], [4.745, 3.778, 21.829], [4.572, 0.341, 19.652], [9.578, 5.204, 17.475], [9.767, 3.867, 19.691], [3.178, 5.368, 19.253], [0.606, 5.525, 21.546], [7.111, 2.215, 17.639], [9.863, 2.091, 17.832], [1.998, 3.686, 19.411], [0.606, 2.026, 21.548], [5.925, 0.462, 17.732], [7.246, 3.832, 19.581], [2.034, 0.199, 19.435], [0.938, 7.275, 23.358], [2.083, 9.024, 22.932], [9.994, 3.775, 21.834], [2.279, 9.227, 17.456], [8.627, 7.278, 23.308], [8.627, 0.276, 23.306], [7.312, 0.148, 19.134], [8.556, 8.943, 19.248], [4.746, 0.279, 21.83], [0.522, 0.315, 17.87], [5.856, 9.028, 21.542], [9.792, 0.276, 19.696], [8.578, 5.53, 21.348], [4.15, 7.23, 19.536], [6.983, 5.324, 17.472], [3.777, 7.456, 16.095], [0.23, 0.429, 15.86], [1.845, 1.927, 17.607], [3.944, 4.521, 14.801], [3.966, 10.022, 15.471], [5.645, 2.944, 14.29], [2.306, 1.717, 15.227], [0.809, 0.515, 12.46], [2.16, 4.137, 13.014], [5.804, 8.993, 14.726], [8.477, 5.971, 15.736], [8.959, 9.78, 15.47], [8.462, 4.66, 14.043], [7.205, 9.376, 11.653], [6.895, 10.336, 16.151]]}, "run_times": ["melt and quench of 2 cells with the learned potential PET-MAD, 64 runs (160 atoms): 2,143 to 5,660 s each on 4 vCPUs (AMD EPYC, Intel Xeon).", "r²SCAN relaxation, 124 runs (160 atoms): 97 to 1,588 s each on 16 vCPUs (AMD EPYC, Intel Xeon).", "HSE06 single point, 4 runs (160 atoms): 531 to 1,010 s each on 16 vCPUs (AMD EPYC, Intel Xeon)."]}